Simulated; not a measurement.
{"formula": "Sc6SbP3S2", "space_group": "C2/m", "property": "Bader charges", "method": {"name": "r²SCAN, with Bader's analysis of the density", "program": "our DFT code", "known_error": "In our tests on over 100 crystals, our DFT code's and VASP's mean charges of an element differed by 0.01 e in the median, and by about 0.3 e at most, in perchlorates, where our DFT code's match a calculation with all the electrons."}, "notes": ["Sites are numbered by element in the order of the structure's list, and are given only where an element's atoms differ by 0.05 e or more.", "A Bader charge is not an oxidation state: in a salt it's usually smaller, and in an alloy it also counts how the atoms share the space.", "Our own script averages the atoms' charges, and gives any maximum of the density on a bond between two like atoms of a non-metal or metalloid to those atoms.", "Electrons between the atoms, as in an electride, count as an atom's unless the density has a maximum there.", "The values leave out spin–orbit coupling."], "values": {"mean_charges_e": {"Sc": 1.67, "Sb": -1.5, "P": -1.85, "S": -1.49}, "charges_of_unlike_sites_e": {"Sc1": 1.72, "Sc2": 1.68, "Sc3": 1.63}, "mean_basin_volumes_Å3": {"Sc": 10.9, "Sb": 33.3, "P": 27.6, "S": 26.6}}, "structure": {"cell": {"a": 16.608, "b": 3.795, "c": 7.657, "beta": 103.59}, "sites": [["Sc", "4i", 0.1656, 0, 0.5896], ["Sc", "4i", 0.1751, 0, 0.0819], ["Sc", "4i", 0.5006, 0, 0.7294], ["Sb", "2a", 0, 0, 0], ["P", "2c", 0, 0, 0.5], ["P", "4i", 0.3345, 0, 0.1688], ["S", "4i", 0.3305, 0, 0.6619]], "relaxed_in": "r²SCAN", "starting_structure": "a calculated one from the Alexandria database"}, "ground_state": {"method": "r²SCAN", "program": "our DFT code", "energy_above_hull_meV_per_atom": 46, "magnetic_order": "none"}, "run_times": {"this_property": ["Our DFT code, r²SCAN single point with Bader charges (12 atoms, 450 k-points): 17 s on 16 vCPUs (AMD EPYC)."]}}